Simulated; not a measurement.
{"material": "amorphous SiO₂/largely crystalline HfO₂ with an oxide layer of 50% B and 50% Dy", "family": "dipole layers between amorphous silica and largely crystalline hafnia", "design": {"dopant": "B", "codopant": "Dy", "share": 50}, "added_cations_1e14_per_cm2": {"B": 3.63, "Dy": 3.63}, "method": "Learned potentials made this structure. NEP89 quenched the two films, and PET-MAD relaxed them, and then, with every mass set to 25 u, melted the middle of the stack at 5000 K, held it at 3200 K for 4.5 ps, cooled it to 1400 K in 9 ps and then to 100 K, and relaxed it. r²SCAN in our DFT code at 500 eV (PAW, Γ point, dipole correction) then relaxed it for up to 12 steps, towards 0.12 eV/Å. Atoms tagged 0 stayed where the potentials put them, and those tagged 2 moved as one body. The undoped stacks' and crystalline oxides' values were calculated beforehand in our DFT code, with the same PAW files. A threshold shift is the vacuum step of a blank, which is the same stack with a layer of HfO₂, less this stack's. The learned potential is poor for open 4f shells, so it melted Y in place of Dy, and only the DFT relaxation tells the two apart. There Dy is trivalent, with its 4f electrons held in the core, so their levels are left out of the gap.", "check_against_measurements": "This method missed its check: for six elements, differences between mean shifts were 0.32 V off, where 0.25 was allowed and predicting no change gives 0.44. That supports a large change's direction, and not its size. The other quantities are unchecked. No measured shift was compared for B. Measured with Dy alone, in other stacks: about −0.25 V from a 1 nm cap, of which an unknown share reached the interface (Van Elshocht et al., Journal of Vacuum Science and Technology B 27, 209, 2009).", "limits": "There is no silicon channel, gate metal or fixed charge, and the layer was put at the interface by hand. The potentials have no explicit long-range electrostatics. PET-MAD's energies favour large dipoles more than r²SCAN's do, so it probably exaggerates differences between layers. The slab's free faces can set its gap. The melt's height is fixed by an assumed volume for each oxide, which the added thickness mostly repeats.", "note": "This is one small glass. Its step scatters from glass to glass by 0.6 to 1.2 V, depending on the layer, so only the mean of many is a prediction. A state's shares are as our DFT code divides it among the atoms, and another division would give other shares.", "caution": "Some of these results are doubtful; see the notes after them.", "zero_of_the_shifts": "The blank only adds HfO₂ to HfO₂, which should shift nothing, yet its vacuum step lies 0.26 ± 0.05 V from that of the stack with no layer, for an unknown cause. So the zero of these shifts is unsure by about that much, and those from the blank were mostly more negative than the measured ones.", "threshold_shift_of_all_cells_V": {"mean": -0.361, "standard_error": 0.077, "cells": 128, "mean_from_the_stack_with_no_layer": -0.097}, "r2SCAN": {"vacuum_step_hafnia_less_silica_eV": -1.331, "slab_gap_eV": 4.337, "highest_filled_state_shares": {"O": 0.94, "Si": 0.03, "Hf": 0.01, "B": 0.0, "Dy": 0.02}, "lowest_empty_state_shares": {"O": 0.39, "Si": 0.0, "Hf": 0.61, "B": 0.0, "Dy": 0.0}, "threshold_shift_V": -0.46, "largest_force_left_eV_per_angstrom": 0.097, "dopants": {"B": {"effective_coordination_number": 3.21, "oxygen_bond_angstrom": 1.398, "share_of_its_oxygens_on_Si": 0.42, "share_of_its_oxygens_on_Hf": 0.33}, "Dy": {"effective_coordination_number": 5.37, "oxygen_bond_angstrom": 2.266, "share_of_its_oxygens_on_Si": 0.45, "share_of_its_oxygens_on_Hf": 0.5}}, "Si_O_Si_bridges": 42, "oxygens_on_one_Si": 12, "O_O_bonds": 0}, "structure_from_the_learned_potentials": {"cell_angstrom": [10.5, 10.5, 29.0], "elements": "O O Si O Si O Si O O O O Si O Si O O Si O O O O O O Si O O O O Si O O O Si Si Si O O Si O O Si O Si O O Si Si O O Si O Si Si O Si Si O O O O O O O O O O O Si O O Si Si Hf O O Hf O Hf Hf O O O O O O Hf O Hf O O O O O Hf Hf O Hf Hf O O Hf Hf O O Hf Hf Hf O O Hf O Hf O O O O O O Hf Hf O O O Hf O Hf O O O O O O O O O O O O Hf O O O Hf Hf B O B O O B O O Dy Dy Dy O O Dy O O B O O O", "tags": "11100011000100101010111111001111011110100100110001010000101110011011010122222211221222221121222212211121121121211122221212121121112111112112112111111111111111111111", "positions_angstrom": [[8.925, 2.721, 14.715], [3.536, 5.465, 10.015], [0.485, 6.206, 10.938], [10.055, 2.446, 9.026], [4.059, 4.326, 6.076], [10.076, 6.903, 7.868], [3.283, 5.996, 11.534], [6.496, 0.222, 11.036], [9.13, 8.247, 5.989], [6.52, 6.773, 7.831], [8.006, 0.011, 5.921], [5.208, 9.773, 10.797], [5.602, 4.932, 6.01], [1.937, 6.441, 5.768], [1.166, 7.174, 9.798], [5.473, 0.71, 6.659], [7.411, 4.623, 11.366], [7.048, 4.171, 8.063], [7.608, 6.223, 11.653], [9.766, 10.467, 7.774], [8.984, 0.417, 10.285], [5.672, 8.375, 10.07], [4.207, 0.14, 9.893], [4.056, 1.618, 9.278], [5.546, 2.266, 9.094], [7.935, 3.364, 10.342], [3.003, 5.303, 5.23], [2.064, 6.485, 7.393], [8.017, 0.085, 11.539], [7.81, 3.953, 12.772], [1.38, 4.164, 9.078], [3.508, 7.562, 11.658], [3.913, 1.186, 6.503], [8.451, 7.577, 11.3], [6.566, 3.468, 9.423], [4.505, 9.741, 12.314], [4.129, 5.423, 12.82], [9.46, 9.825, 6.284], [5.963, 4.531, 10.561], [7.665, 1.368, 8.116], [1.809, 9.397, 6.026], [8.175, 7.776, 9.704], [6.841, 5.403, 7.008], [6.835, 9.361, 8.035], [1.482, 6.183, 16.518], [0.286, 3.449, 10.056], [6.793, 7.977, 8.89], [0.389, 10.054, 5.5], [3.007, 0.001, 5.793], [2.666, 1.762, 16.309], [3.948, 2.685, 5.784], [2.983, 4.282, 9.083], [1.074, 7.456, 8.229], [0.328, 6.162, 5.463], [9.141, 1.09, 8.79], [9.542, 6.713, 6.341], [0.691, 0.751, 13.469], [3.537, 4.511, 7.557], [2.252, 2.988, 13.432], [4.114, 1.765, 15.566], [10.078, 4.866, 10.572], [3.166, 1.264, 7.948], [1.465, 8.93, 7.588], [0.718, 2.525, 11.33], [1.688, 5.66, 11.856], [2.218, 7.992, 5.264], [8.208, 1.157, 12.786], [7.731, 2.543, 13.539], [8.254, 5.712, 6.228], [3.316, 2.891, 9.916], [6.946, 0.243, 7.165], [1.557, 1.86, 12.568], [9.883, 8.836, 23.332], [2.879, 2.339, 21.764], [8.128, 4.743, 23.759], [8.132, 0.929, 22.244], [9.877, 2.341, 21.761], [4.63, 0.929, 22.247], [4.681, 5.145, 18.069], [8.027, 0.985, 20.049], [2.88, 7.587, 21.747], [1.131, 9.981, 23.764], [0.444, 8.44, 18.296], [8.134, 9.985, 23.765], [9.881, 5.059, 21.945], [6.382, 8.838, 23.336], [6.38, 10.314, 21.955], [1.133, 6.174, 22.227], [3.423, 6.896, 17.657], [6.155, 4.23, 18.975], [4.628, 9.984, 23.77], [1.17, 1.034, 20.166], [9.886, 7.587, 21.745], [2.882, 3.592, 23.345], [6.38, 3.595, 23.34], [8.129, 2.299, 23.716], [2.726, 2.298, 19.584], [9.879, 3.593, 23.343], [9.882, 10.313, 21.949], [7.593, 3.716, 16.473], [6.015, 2.238, 16.151], [8.082, 5.119, 18.152], [4.632, 2.297, 23.721], [6.353, 6.521, 17.871], [6.371, 7.893, 19.514], [1.131, 0.928, 22.243], [9.887, 1.913, 19.526], [8.48, 3.397, 19.222], [1.131, 7.538, 23.703], [9.918, 7.426, 19.606], [1.131, 4.737, 23.761], [1.029, 4.442, 17.585], [4.614, 1.705, 20.129], [6.277, 1.418, 18.046], [6.381, 5.06, 21.939], [8.134, 7.545, 23.698], [6.376, 2.34, 21.76], [2.883, 5.057, 21.947], [3.086, 7.624, 19.647], [8.132, 6.178, 22.225], [6.274, 9.051, 17.723], [4.632, 4.741, 23.761], [8.011, 6.328, 19.97], [2.881, 8.836, 23.335], [4.572, 8.863, 19.78], [7.762, 10.451, 17.959], [1.127, 2.294, 23.717], [4.557, 6.308, 20.006], [9.602, 0.931, 17.784], [7.492, 0.836, 15.999], [6.383, 7.59, 21.746], [1.638, 0.713, 15.622], [0.788, 3.296, 19.164], [3.029, 4.184, 18.662], [2.112, 3.324, 16.212], [4.988, 4.132, 16.405], [4.634, 7.544, 23.698], [10.017, 5.766, 18.396], [6.515, 2.44, 19.717], [2.881, 10.312, 21.951], [0.53, 9.312, 14.896], [8.212, 8.82, 19.346], [4.631, 6.176, 22.226], [7.047, 7.826, 16.287], [2.802, 6.55, 16.45], [9.972, 7.221, 11.681], [8.807, 3.463, 15.905], [2.823, 1.384, 17.862], [8.633, 9.159, 16.418], [3.287, 10.335, 12.689], [6.114, 7.853, 14.634], [6.253, 2.504, 14.151], [3.679, 4.077, 14.496], [4.239, 7.713, 13.656], [10.377, 7.772, 16.364], [9.915, 3.832, 16.57], [1.264, 6.664, 20.169], [9.663, 0.55, 15.482], [8.502, 6.455, 16.429], [3.471, 6.394, 15.304], [1.441, 10.321, 14.419], [8.174, 9.02, 12.036], [2.756, 0.858, 11.995], [2.711, 9.787, 13.828]]}, "structure_after_r2SCAN": {"cell_angstrom": [10.5, 10.5, 29.0], "elements": "O O Si O Si O Si O O O O Si O Si O O Si O O O O O O Si O O O O Si O O O Si Si Si O O Si O O Si O Si O O Si Si O O Si O Si Si O Si Si O O O O O O O O O O O Si O O Si Si Hf O O Hf O Hf Hf O O O O O O Hf O Hf O O O O O Hf Hf O Hf Hf O O Hf Hf O O Hf Hf Hf O O Hf O Hf O O O O O O Hf Hf O O O Hf O Hf O O O O O O O O O O O O Hf O O O Hf Hf B O B O O B O O Dy Dy Dy O O Dy O O B O O O", "tags": "11100011000100101010111111001111011110100100110001010000101110011011010122222211221222221121222212211121121121211122221212121121112111112112112111111111111111111111", "positions_angstrom": [[8.898, 2.626, 14.672], [3.535, 5.466, 9.98], [0.483, 6.202, 10.929], [10.055, 2.446, 9.026], [4.059, 4.326, 6.076], [10.076, 6.903, 7.868], [3.282, 6.001, 11.49], [6.504, 0.198, 11.006], [9.13, 8.247, 5.989], [6.52, 6.773, 7.831], [8.006, 0.011, 5.921], [5.207, 9.758, 10.784], [5.602, 4.932, 6.01], [1.937, 6.441, 5.768], [1.156, 7.18, 9.798], [5.473, 0.71, 6.659], [7.405, 4.597, 11.36], [7.048, 4.171, 8.063], [7.624, 6.192, 11.631], [9.766, 10.467, 7.774], [8.993, 0.385, 10.264], [5.671, 8.36, 10.063], [4.217, 0.133, 9.877], [4.054, 1.614, 9.278], [5.539, 2.266, 9.081], [7.925, 3.338, 10.336], [3.003, 5.303, 5.23], [2.064, 6.485, 7.393], [8.022, 0.048, 11.507], [7.817, 3.929, 12.762], [1.383, 4.159, 9.062], [3.494, 7.568, 11.6], [3.913, 1.186, 6.503], [8.458, 7.552, 11.288], [6.558, 3.465, 9.417], [4.505, 9.739, 12.296], [4.128, 5.422, 12.763], [9.46, 9.825, 6.284], [5.957, 4.523, 10.559], [7.665, 1.368, 8.116], [1.809, 9.397, 6.026], [8.18, 7.767, 9.696], [6.841, 5.403, 7.008], [6.835, 9.361, 8.035], [1.438, 6.085, 16.465], [0.285, 3.453, 10.04], [6.793, 7.977, 8.89], [0.389, 10.054, 5.5], [3.007, 0.001, 5.793], [2.604, 1.678, 16.19], [3.948, 2.685, 5.784], [2.983, 4.269, 9.074], [1.074, 7.456, 8.229], [0.328, 6.162, 5.463], [9.141, 1.09, 8.79], [9.542, 6.713, 6.341], [0.647, 0.678, 13.367], [3.537, 4.511, 7.557], [2.165, 2.956, 13.404], [4.033, 1.677, 15.408], [10.078, 4.866, 10.553], [3.166, 1.264, 7.948], [1.465, 8.93, 7.588], [0.696, 2.504, 11.295], [1.693, 5.654, 11.832], [2.218, 7.992, 5.264], [8.225, 1.111, 12.75], [7.719, 2.493, 13.482], [8.254, 5.712, 6.228], [3.317, 2.887, 9.922], [6.946, 0.243, 7.165], [1.519, 1.818, 12.524], [9.84, 8.72, 23.198], [2.836, 2.223, 21.629], [8.085, 4.627, 23.624], [8.088, 0.813, 22.109], [9.834, 2.225, 21.626], [4.587, 0.813, 22.112], [4.64, 5.029, 17.971], [7.979, 0.855, 19.909], [2.836, 7.471, 21.612], [1.088, 9.865, 23.63], [0.362, 8.322, 18.127], [8.091, 9.869, 23.63], [9.838, 4.944, 21.81], [6.338, 8.722, 23.202], [6.336, 10.198, 21.82], [1.089, 6.058, 22.092], [3.401, 6.795, 17.55], [6.096, 4.109, 18.886], [4.584, 9.868, 23.635], [1.119, 0.904, 20.029], [9.843, 7.471, 21.61], [2.838, 3.476, 23.21], [6.337, 3.48, 23.206], [8.085, 2.183, 23.581], [2.684, 2.169, 19.455], [9.836, 3.477, 23.208], [9.839, 10.198, 21.814], [7.513, 3.581, 16.392], [5.937, 2.118, 16.02], [8.047, 4.985, 18.049], [4.589, 2.181, 23.586], [6.314, 6.389, 17.742], [6.319, 7.766, 19.387], [1.088, 0.812, 22.108], [9.834, 1.776, 19.383], [8.43, 3.269, 19.113], [1.088, 7.422, 23.568], [9.868, 7.324, 19.467], [1.088, 4.621, 23.626], [0.98, 4.347, 17.522], [4.571, 1.562, 20.003], [6.218, 1.309, 17.906], [6.338, 4.944, 21.804], [8.09, 7.429, 23.563], [6.333, 2.224, 21.625], [2.839, 4.941, 21.812], [3.044, 7.535, 19.527], [8.088, 6.062, 22.09], [6.218, 8.926, 17.579], [4.589, 4.625, 23.626], [7.963, 6.217, 19.848], [2.837, 8.72, 23.2], [4.546, 8.751, 19.657], [7.688, 10.329, 17.805], [1.083, 2.178, 23.583], [4.518, 6.206, 19.88], [9.524, 0.835, 17.621], [7.399, 0.698, 15.843], [6.34, 7.474, 21.611], [1.554, 0.63, 15.533], [0.743, 3.163, 19.061], [2.99, 4.063, 18.578], [2.052, 3.239, 16.136], [4.915, 4.022, 16.302], [4.591, 7.428, 23.563], [9.971, 5.648, 18.318], [6.466, 2.309, 19.586], [2.838, 10.196, 21.816], [0.483, 9.218, 14.764], [8.156, 8.701, 19.202], [4.588, 6.06, 22.091], [7.012, 7.686, 16.163], [2.748, 6.461, 16.366], [9.976, 7.205, 11.696], [8.746, 3.351, 15.863], [2.814, 1.268, 17.731], [8.58, 9.041, 16.266], [3.277, 10.32, 12.653], [6.081, 7.724, 14.511], [6.221, 2.438, 14.039], [3.634, 4.046, 14.403], [4.164, 7.712, 13.621], [10.327, 7.649, 16.188], [9.825, 3.748, 16.555], [1.226, 6.57, 20.028], [9.586, 0.432, 15.351], [8.477, 6.335, 16.32], [3.386, 6.328, 15.198], [1.388, 10.248, 14.325], [8.172, 8.992, 12.024], [2.757, 0.856, 11.968], [2.678, 9.736, 13.758]]}, "notes_on_the_results": {"known_limit": "Where our DFT code holds a lanthanide's 4f shell in the core, it uses pslibrary's PAW files with an added f projector. That projector was set by agreement with VASP, so a repeat in VASP isn't wholly independent. "}, "run_times": ["melt and quench of 2 cells with the learned potential PET-MAD, 64 runs (164 atoms): 2,063 to 5,415 s each on 4 vCPUs (AMD EPYC, Intel Xeon).", "r²SCAN relaxation in our DFT code, 128 runs (164 atoms): 121 to 945 s each on 16 vCPUs (AMD EPYC, Intel Xeon).", "HSE06 single point in our DFT code, 4 runs (164 atoms): 488 to 1,310 s each on 16 vCPUs (AMD EPYC, Intel Xeon)."]}